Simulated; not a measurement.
{"formula": "ZnS", "space_group": "P6_3mc", "property": "piezoelectric response", "method": {"name": "r²SCAN, from the Berry phases and stresses of strained cells, the Born charges and the vibrations at Γ, at 0 K", "program": "dft", "known_error": "In our tests of r²SCAN on three crystals like wurtzite, d₃₃ was 2 to 20% from the measured one, and a soft crystal's coefficients, or those whose electrons' and atoms' parts largely cancel, can be much further off."}, "notes": ["The coefficients are the independent ones of one domain, in Voigt's notation, with x along a and y in the plane of a and b. e is for a held strain, and d for a free crystal.", "The remaining notes are on the crystal's structure and ground state.", "The gap in r²SCAN is typically 20 to 30% too narrow, by our tests."], "caution": "Some of these results are doubtful; see the notes after them.", "values": {"largest_longitudinal_e_C_per_m2": 0.16, "largest_longitudinal_d_pC_per_N": 1.6, "largest_shear_d_pC_per_N": 2.8, "size_of_hydrostatic_d_pC_per_N": 0.2, "largest_longitudinal_g_mV_m_per_N": 21.3, "largest_thickness_coupling_k2_percent": 0.2, "largest_shear_thickness_coupling_k2_percent": 0.4, "largest_clamped_film_e31f_C_per_m2": 0.15, "largest_harvesting_figure_GPa": 0.3, "e_C_per_m2": {"e15": -0.09, "e31": -0.1, "e33": 0.16}, "d_pC_per_N": {"d15": -2.8, "d31": -0.9, "d33": 1.6}, "elastic_constants_GPa": {"C11": 130, "C12": 60.1, "C13": 45.3, "C33": 148, "C44": 30.6}}, "structure": {"cell": {"a": 3.809, "c": 18.688}, "sites": [["Zn", "2a", 0, 0, 0], ["Zn", "2b", "1/3", "2/3", 0.1668], ["Zn", "2b", "1/3", "2/3", 0.8332], ["S", "2a", 0, 0, 0.1251], ["S", "2b", "1/3", "2/3", 0.2916], ["S", "2b", "1/3", "2/3", 0.9581]], "relaxed_in": "r²SCAN", "starting_structure": "a calculated one from the Materials Project"}, "ground_state": {"method": "r²SCAN", "program": "dft", "energy_above_hull_meV_per_atom": 0, "magnetic_order": "none"}, "notes_on_the_results": {"notes": ["The longitudinal e is largest in size along c, at +0.16 C/m². Of that, −0.75 comes from the electrons with the atoms held, and +0.91 from the atoms' shifts, which follow the vibration at 272 cm⁻¹ (67% S and 33% Zn, by kinetic energy).", "A plate's most nearly longitudinal thickness vibration has a coupling k² of up to 0.2%, with the plate's normal along c. Along it, the static permittivity with the cell held is 8.6, and the stiffness against stretching is 148 GPa. A shear thickness vibration's k² is up to 0.4%, with the normal along any direction 32° from c.", "In a film that its substrate holds in the plane, the transverse coefficient e₃₁,f, which is the charge on its faces for a stretch in the plane, is up to 0.15 C/m² in size, with the film's normal along any direction 64° from c. The harvesting figure e₃₁,f²/ε is up to 0.3 GPa, with the normal along any direction 64° from c, where the film's relative permittivity is 8.5.", "In size, the largest longitudinal d is 1.6 pC/N, along c. The largest voltage coefficient g of a plate with electrodes on its faces, which is d over the free crystal's permittivity, both along its normal, is 21.3 mV m/N, along c. The largest shear coefficient of any cut is 2.8 pC/N in size, with the field along any direction normal to c, and the shear in a plane that contains the field. The hydrostatic coefficient, which is the polarisation that an equal pressure on all sides gives, is 0.2 pC/N in size. For a field along the polar axis, in whichever sense gives the larger result, the least of the three principal strain coefficients is −0.9 pC/N.", "The electrons' and the atoms' parts largely cancel, so e and the figures that follow from it are rough."]}, "run_times": {"this_property": ["r²SCAN DFPT Γ-point phonons, permittivity and Born charges with their ground state (12 atoms, 98 k-points, 128-point k-mesh for the field's response in a reduced basis): 1.9 min on 16 vCPUs (AMD EPYC).", "r²SCAN single point with Berry-phase polarisation, 5 runs (12 atoms, 98 k-points): 19 to 32 s each on 4 vCPUs (AMD EPYC), summing to 2.0 min.", "Together these used 39 vCPU-minutes."]}}